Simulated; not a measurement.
{"property": "XPS core-level shifts at a defect", "host": "wurtzite GaN", "formula": "GaN", "space_group": "P6_3mc", "defect": "Sr on a site of Ga", "symbol": "Sr_Ga(-1)", "charge": -1, "series": ["Core-level shifts of the host's atoms around a guest on a site of Ga in wurtzite GaN"], "method": "Every value is calculated by DFT, and not measured, in the plane-wave PAW program VASP 6.6.1. The cell has 156 sites, on a lattice from r²SCAN in our DFT code, with one mean-value k-point, a cutoff of 410 eV, a finer grid for the density than usual and the PAW files Ga_d_GW, N and Sr_sv. The start is the lowest state of this charge in an earlier search of many sites, shapes and spins, in r²SCAN and HSE06. Its relaxation is in the meta-GGA r²SCAN, as a closed shell. That state's bonds, charges and core levels are used to choose at most three atoms, within 5.5 Å of the defect. On that structure, r²SCAN, the screened hybrid HSE06 and the GGA PBEsol give each one's binding energy as the difference of two total energies (ΔSCF), without and with a whole core hole. Its electron leaves the cell, the valence electrons relax, and the atoms and the other core electrons are held. The hole has no spin, and there is no spin–orbit coupling. Such an energy holds a constant of the PAW file, so only its shift is given, from a reference in the same supercell. Our own code aligns each cell with the perfect one by its far atoms' core levels, and takes out the potential of a charged defect's images, as Kumagai and Oba's point charges (Phys. Rev. B 89, 195205) in the crystal's calculated static permittivity. Bader charges are from critic2, with the smooth valence density summed in the whole density's basins, so they can differ from all-electron ones. The warm-ups start from neutral atoms' density, which in a charged cell draws a harmless warning from VASP's mixer (BRMIX).", "definitions": "A positive shift is to a higher binding energy. It's that between two peaks of one sample, with one Fermi level, in the limit of few defects. A defect that moves the Fermi level also moves all the peaks together, which isn't counted. A charged defect's own potential is counted, with no screening by free carriers or by a nearby defect of the other sign. The initial-state part is from the Kohn–Sham core level in the ground state, and the screening part is the rest, which is negative where the electrons screen the hole better than at the reference. The final state is the one that an SCF with a closed shell reached, and there are no satellites, widths or intensities. Few atoms lie beside a dilute defect, so a shift doesn't show that its peak could be seen. A small v is a vacancy.", "lab_check": "This method missed its lab check, whose mark was a mean miss of 25%. On 36 shifts of a host's atom with one or two known bonds changed, r²SCAN's mean miss was 0.63 eV, or 56% of the measured shifts' mean size (59% in HSE06 and 52% in PBEsol). Of the 34 that were measured at 0.3 eV or more, it gave 33 the right sign and 1 almost no shift, but it gave the smaller shift of Si–H in silicon the wrong sign. All are lines of O, C, Si, Ge or As, so no metal's line was checked, and none was measured at a lone defect in a bulk crystal. They are of the same bond at a surface, at an interface or in a film, where its strain, screening and charge differ. Our shift was too large in 13 of the 14 where our defect was charged (mostly O–H), and too small in 15 of the 22 where it was neutral. On 6 shifts between two forms of a guest, mostly in heavily doped or implanted samples, r²SCAN's mean miss was 2.55 eV (89%), with every sign right. Most of that miss is from two shifts in SiO₂ between forms of opposite charge, which it made about 2.5 times too large.", "known_error": "In our tests in r²SCAN, a cell about twice as large moved 35 shifts at 16 charged defects by a mean 0.02 eV (1.5% of their mean size) and at most 0.08, and 12 shifts at 6 neutral ones by a mean 0.04 eV (6%) and at most 0.15, at a deep defect in silicon. A cutoff of 600 eV with harder PAW files for the light elements moved 20 shifts by a mean 0.01 eV (0.7%). Like atoms' core levels in the perfect cells differ by up to 0.04 eV, and mostly by under 0.01, so a shift of under 0.1 eV means little. Searching 47 defects again, with three times the random moves, found a state that was over 0.1 eV lower at 5 of their 154 stable charges (3%), all in oxides.", "notes": ["Sr's own line isn't given, as this defect is the reference for Sr's other forms in this crystal."], "lines": [{"line": "N 1s", "atom": "N2", "which": "the N whose bonds the defect changes most, or one of several such, which is on or near a site of its own, 2.3 Å from the nearest part of the defect", "neighbours_in_r²SCAN": "3 Ga at 1.88 Å and 1 Sr at 2.33 Å", "Bader_charge_in_r²SCAN_e": -1.67, "against": "the line of N in the perfect crystal", "shift_eV": {"r²SCAN": -1.43, "HSE06": -1.46, "PBEsol": -1.39}, "agreement_between_methods": "The three methods agree on the sign. They span 0.07 eV, or 5% of their mean size.", "parts_in_r²SCAN_eV": {"initial_state": -1.55, "screening": 0.12}, "alignment_and_images_included_in_r²SCAN_eV": -0.29, "reference_sites_in_r²SCAN": [{"neighbours": "4 Ga at 1.95 Å", "Bader_charge_e": -1.61}]}, {"line": "Ga 2p", "atom": "Ga8", "which": "of the Ga at and around the defect, the one with the largest initial-state shift, which is on or near a site of its own, 3.2 Å from the nearest part of the defect", "neighbours_in_r²SCAN": "4 N at 1.88 to 1.98 Å", "Bader_charge_in_r²SCAN_e": 1.6, "against": "the line of Ga in the perfect crystal", "shift_eV": {"r²SCAN": -0.52, "HSE06": -0.52, "PBEsol": -0.5}, "agreement_between_methods": "The three methods agree on the sign. They span 0.02 eV, or 4% of their mean size.", "parts_in_r²SCAN_eV": {"initial_state": -0.48, "screening": -0.04}, "alignment_and_images_included_in_r²SCAN_eV": -0.29, "reference_sites_in_r²SCAN": [{"neighbours": "4 N at 1.95 Å", "Bader_charge_e": 1.61}]}], "structure_in_r²SCAN": {"shape": "One Sr lies on a 4-fold site of Ga, with 5 N at 2.33 to 3.12 Å.", "largest_force_eV_per_Å": 0.02, "nearest_and_most_shifted_atoms": {"columns": "atom, x, y and z (Å from the defect's middle), Bader charge (e), and initial-state shift (eV; Ga 2p and N 1s) from its own site in the perfect crystal, or for one of the defect's own atoms from its reference", "rows": ["Sr1 0.000 0.000 0.000 +1.43 –", "N2 1.927 1.099 -0.729 -1.67 -1.55", "N3 -1.926 1.100 -0.729 -1.67 -1.54", "N4 -0.001 -2.219 -0.727 -1.67 -1.53", "N5 -0.003 -0.008 2.351 -1.68 -1.44", "N6 0.002 -0.003 -3.125 -1.62 -0.12", "Ga7 -1.657 0.947 -2.586 +1.60 -0.48", "Ga8 1.657 0.949 -2.587 +1.60 -0.48", "Ga9 0.000 -1.913 -2.585 +1.60 -0.48", "Ga10 -1.652 2.799 0.027 +1.60 -0.46", "Ga11 1.659 2.796 0.032 +1.60 -0.47", "Ga12 -1.611 -2.833 0.025 +1.60 -0.47", "Ga13 1.603 -2.838 0.029 +1.61 -0.46", "Ga14 3.263 0.020 0.030 +1.60 -0.47", "Ga15 -3.265 0.021 0.026 +1.60 -0.46", "Ga16 1.607 0.919 2.700 +1.60 -0.44"]}, "primitive_cell_Å": ["3.1839 0.0000 0.0000", "-1.5920 2.7574 0.0000", "0.0000 0.0000 5.1846"], "supercell_matrix": [[3, -1, 1], [-2, -3, 2], [1, -2, -2]], "nearest_image_Å": 12.6}, "run_times": ["r²SCAN relaxation in VASP, with core levels and a triplet's single point (156 atoms): 1,716 s on 16 vCPUs (AMD EPYC).", "r²SCAN relaxation of the perfect cell in VASP, with core levels (156 atoms): 701 s on 16 vCPUs (AMD EPYC).", "r²SCAN single point in VASP, and its Bader charges in critic2, 2 runs (156 atoms): 605 to 714 s each on 16 vCPUs (AMD EPYC).", "r²SCAN single points without a core hole and with each, in VASP, from a semilocal warm-up, 3 runs (156 atoms): 970 to 1,410 s each on 16 vCPUs (AMD EPYC, Intel Xeon).", "HSE06 single point without a core hole, in VASP, from a semilocal warm-up, 2 runs (156 atoms): 2,618 to 3,015 s each on 16 vCPUs (AMD EPYC).", "HSE06 single point with a core hole, in VASP, from a semilocal warm-up, 4 runs (156 atoms): 1,786 to 2,685 s each on 16 vCPUs (AMD EPYC, Intel Xeon).", "PBEsol single points without a core hole and with each, in VASP, from a semilocal warm-up, 3 runs (156 atoms): 486 to 1,321 s each on 16 vCPUs (AMD EPYC).", "PBEsol single point without a core hole, in VASP, from a semilocal warm-up (156 atoms): 181 s on 16 vCPUs (Intel Xeon)."]}